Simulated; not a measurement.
{"formula": "IrSbP", "space_group": "P2_1/c", "property": "point defect", "of": {"defect": "Si on P's site"}, "method": {"name": "r²SCAN supercell at one k-point, searched from several starting structures in PBEsol, corrected for its size, and set against HSE06's band edges", "program": "VASP 6.6.1, with our DFT code for the band edges and the permittivity, and pydefect 0.10.1 for the correction", "known_error": "Twenty-four acceptors' levels were 0.26 eV from measured ones on average, and mostly too deep; formation energies were 0.5 eV off for Schottky and Frenkel pairs, nearly all in halides, and a like calculation of neutral oxygen vacancies was 0.8 eV off."}, "notes": ["Charges from +1 to −1 were calculated, in a supercell of 72 atoms whose images lie 11.7 Å apart. There, at one mean-value k-point, away from Γ, VASP relaxed eight defect structures with PBEsol, and then, with r²SCAN, the best at each charge that the defect held. A relaxation stops, often at its first step in the second functional, once it is predicted to gain under 4 meV more in the first or 8 meV in the second, and that gain is counted. One that runs out of steps may have up to 50 meV left. The size correction (after Kumagai and Oba) uses a static permittivity of 24 to 25 by axis.", "This method can miss carriers that trap themselves on low-spin Co in its oxides, so it may miss one on Ir here, and a shallow level may in truth be deep.", "Only the nearest neighbours are listed, so longer bonds may be left out."], "caution": "The crystal's structure or ground state is in some doubt; see the notes after the results.", "structure": {"cell": {"a": 6.246, "b": 6.19, "c": 6.265, "beta": 112.44}, "sites": [["Ir", "4e", 0.2058, 0.0168, 0.2018], ["Sb", "4e", 0.3434, 0.623, 0.1372], ["P", "4e", 0.1487, 0.136, 0.8254]], "relaxed_in": "r²SCAN", "starting_structure": "a calculated one from the Alexandria database"}, "values": {"host_band_gap_eV": 1.46, "stable_charges": [0, -1], "transition_levels": [{"charges": "0/-1", "above_valence_band_eV": 0.01, "below_conduction_band_eV": 1.45, "kind": "shallow acceptor"}], "formation_energy_with_fermi_level_at_valence_band_top_eV": {"0": 0.93, "-1": 0.95}, "formation_energy_with_fermi_level_in_mid_gap_eV": 0.22, "growth_for_these_energies": {"favours_the_defect": "most", "chemical_potentials_from_elements_at_0_K_eV": {"Si": -0.58, "P": -0.8}, "in_equilibrium_with": ["solid IrP₂ from the Materials Project", "solid IrSb₃ from the Materials Project", "solid Ir₄Si₅ from the Materials Project"]}}, "ground_state": {"method": "r²SCAN", "program": "our DFT code", "energy_above_hull_meV_per_atom": 0, "magnetic_order": "none"}, "notes_on_the_results": {"notes": ["Aligned by the mean electrostatic potential, HSE06's valence-band top lies 0.22 eV below r²SCAN's, and its conduction-band bottom 0.14 eV above r²SCAN's, whose gap is 1.10 eV with the supercell's settings. These values leave out spin–orbit coupling, which narrows the ground state's gap by 0.05 eV. Unless it is said below, a deep level stays put while those edges move, so its depth changes by that edge's shift.", "The level (0/−1) is shallow: no deeper state of its hole was found by a search that began in PBEsol, and a hydrogen-like model with a calculated band mass of 0.56 free-electron masses binds it by roughly 0.012 eV.", "At a charge of −1, it has 3 Ir at 2.38 to 2.41 Å and 1 Sb at 2.58 Å, where P had 3 Ir at 2.36 Å and 1 Sb at 2.56 Å.", "With the Fermi level less than 0.51 eV below the conduction-band bottom its energy is below zero, so it would form until it had pushed the Fermi level back.", "The remaining notes are on the crystal's structure and ground state.", "Without spin–orbit coupling, a narrow gap in r²SCAN of a compound of Sb, Te, Hg or Tl can be too wide as well as too narrow."]}, "run_times": {"this_property": ["Our DFT code, r²SCAN single point (12 atoms, 48 k-points): 11 s on 4 vCPUs (Intel Xeon).", "Our DFT code, HSE06 single point with band energies (12 atoms, 72 k-points, bands at 7 k-points): 3.3 min on 16 vCPUs (AMD EPYC).", "Our DFT code, r²SCAN single point with band energies (12 atoms, 96 k-points, bands at 4 k-points): 18 s on 4 vCPUs (AMD EPYC).", "Our DFT code, r²SCAN DFPT Γ-point phonons, permittivity and Born charges with their ground state (12 atoms, 5×5×5 k-mesh, further k-points of its own for the field's response): 1.9 min on 16 vCPUs (AMD EPYC).", "pydefect, finite-size charge corrections, 7 runs: 2 to 3 s each on 4 vCPUs (AMD EPYC), summing to 15 s.", "Its runs, timed or not, include those on the perfect crystal, and any on an element, but not those behind its hull of competing phases."]}}